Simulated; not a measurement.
{"formula": "Ti2Ga3", "space_group": "P4/m", "property": "relaxed structure and formation energy", "method": {"name": "r²SCAN", "program": "dft", "known_error": "On alloys and other crystals with few anions or none in our tests, it missed measured formation enthalpies by 0.05 eV per atom and volumes by 1.5% on average."}, "notes": ["A learned potential took the relaxation's first steps, and DFT finished it. No distortion of lower symmetry was looked for, except any that an order of spins or orbitals brings, so the crystal may be unstable against one.", "The hull is built from a list of measured and predicted phases of these elements, in the same method. Most of those were relaxed by a learned potential and then loosely by DFT, which in a few left the potential's cell as it was.", "In our tests the cohesive energies of 22 transition metals missed by 0.4 eV per atom on average, and a compound carries its elements' errors in proportion.", "The states at the Fermi level are averaged over about 0.1 eV.", "A label such as Ga1 counts that element's sites, in the structure's order.", "The formation energy is relative to ω-Ti (lower in r²SCAN than its usual form) and α-Ga."], "values": {"formation_energy_eV_per_atom": -0.507, "energy_above_hull_meV_per_atom": 0, "cohesive_energy_eV_per_atom": 4.08, "band_gap_eV": 0.0, "states_at_fermi_level_per_eV_per_atom": 0.52, "unenhanced_sommerfeld_coefficient_mJ_per_K2_per_mol_of_atoms": 1.21, "density_g_per_cm3": 6.54, "volume_Å3_per_atom": 15.48, "magnetic_order": "none", "dimensions_of_bonding": 3, "is_polar": false, "nearest_neighbours_Å": {"Ga–Ga": 2.62, "Ti–Ga": 2.63}, "neighbours": {"Ti": "9 Ga at 2.63 to 2.86 Å and 3 Ti (2 at 2.91 and 1 at 2.92 Å) [cuboctahedron]", "Ga1": "4 Ti at 2.63 Å and 8 Ga at 2.88 Å [cuboctahedron]", "Ga2": "4 Ga at 2.72 Å and 8 Ti at 2.86 Å [cuboctahedron]", "Ga3": "6 Ga at 2.62 to 2.95 Å and 6 Ti (2 at 2.71, 2 at 2.75 and 2 at 2.83 Å) [cuboctahedron]"}, "lowest_mixture_of_other_formulas": [{"formula": "TiGa2", "space_group": "I4_1/amd", "share_of_atoms": 0.6, "formation_energy_eV_per_atom": -0.483, "structure_is_from": "the Materials Project"}, {"formula": "TiGa", "space_group": "P4/mmm", "share_of_atoms": 0.4, "formation_energy_eV_per_atom": -0.527, "structure_is_from": "the Materials Project"}], "energy_above_that_mixture_meV_per_atom": -6}, "measured": ["Measured at an unlisted temperature: a = 6.284 Å and c = 4.010 Å (Zeitschrift für Metallkunde 53, 474, 1962; COD 1522704). The relaxed volume is 2.2% smaller. In the measured cell, the relaxed fractional coordinates put every atom within 0.04 Å of its measured place.", "Measured: volume 15.84 Å³/atom (diffraction)."], "structure": {"cell": {"a": 6.238, "c": 3.978}, "sites": [["Ti", "4j", 0.1962, 0.3728, 0], ["Ga", "1a", 0, 0, 0], ["Ga", "1d", 0.5, 0.5, 0.5], ["Ga", "4k", 0.1041, 0.6826, 0.5]], "relaxed_in": "r²SCAN", "before_relaxation": {"source": "a measured one from the Crystallography Open Database", "space_group": "P4/m", "cell": {"a": 6.284, "c": 4.01}, "sites": [["Ti", "4j", 0.191, 0.375, 0], ["Ga", "1a", 0, 0, 0], ["Ga", "1d", 0.5, 0.5, 0.5], ["Ga", "4k", 0.109, 0.686, 0.5]]}}, "notes_on_the_results": {"notes": ["Learned potentials relaxed some other structures of this formula and put them higher, and DFT didn't calculate them, so one may still be lower. The nearest is in space group Fdd2, and is estimated to lie about 15 meV per atom higher.", "The relaxed crystal is itself among the listed phases, one from the Materials Project, and the Materials Project or the COD lists a sample in its space group.", "No lower state came from starting with parallel or opposed spins."]}, "run_times": {"relaxation_and_ground_state": ["r²SCAN single point, 6 runs (10 atoms): from 4 s (192 k-points, light settings) to 35 s (192 k-points, spin-polarised, light settings) on 4 vCPUs (AMD EPYC), summing to 1.7 min.", "r²SCAN single point, 5 runs (spin-polarised, light settings): from 12 s (20 atoms, 96 k-points) to 70 s (10 atoms, 192 k-points) on 16 vCPUs, summing to 2.2 min.", "r²SCAN relaxation (10 atoms, 250 k-points, 4 steps): 20 s on 16 vCPUs (AMD EPYC).", "r²SCAN single point with band energies (10 atoms, 300 k-points, bands at 218 k-points): 20 s on 16 vCPUs (AMD EPYC).", "Together these used 52 vCPU-minutes."]}}